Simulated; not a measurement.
{"material": "amorphous NbYO₄ on GaN", "family": "amorphous insulators on GaN and silicon carbide", "design": {"channel": "GaN", "host": "Y", "guest": "Nb", "share": 0.5, "nitrogen": 0}, "what": "one cell of amorphous NbYO₄", "formula": "Nb16Y16O64", "method": "Quenched from the melt with the learned potential PET-MAD, which also gave the vibrations, and relaxed with its cell in r²SCAN (our DFT code). The gap with vibrations is from one snapshot, so its difference from the gap at rest is noisy. A gap is at Γ. It passes over one filled level for every 20 anions, and up to as many empty ones that are spread over fewer than ten atoms. The number of empty levels that are passed over is 1 in r²SCAN, 1 in HSE06, and in dielectric-dependent PBE0 1 at rest and 2 in the snapshot. So those four gaps may not all end on the same level. With 1 empty level passed over in each, and the same filled ones, the gaps would be 3.56, 4.60, 5.21 and 4.94 eV. Our DFT code is version 0.2.0, and VASP is version 6.6.1, in our patched build r10. PET-MAD gives forces in two ways, as the gradient of its energy and by a quicker direct prediction, which needn't agree with it. This cell was quenched with the gradient, and the glasses in the method's own check against measurements with the direct forces. The optical permittivity is from r²SCAN in VASP.", "check_against_measurements": {"summary": "Barriers for holes were compared with 18 photoemission values from three groups, mostly of simple oxides on GaN. A change of insulator within one group's values was 0.63 eV off, against 1.03 eV for predicting no change, but among the metal oxides alone it was hardly better than predicting no change. Barriers for electrons failed the same check (1.6 eV off, no better than no change), and oxynitrides, the interface's own dipole and the other properties are unchecked.", "properties": {"barrier for holes": {"bar": "missed, with an error in a change of 0.63 eV, where 0.5 was allowed and predicting no change gives 1.03", "least_change_taken_as_resolved": "0.65 eV"}}, "failed": {"barrier for electrons": "an error in a change of 1.63 eV, against a bar of 0.50 and 1.60 for predicting no change"}}, "known_limit": "Against 12 measured cases on GaN and SiC, ten of this method's conduction edges were within about 0.8 eV, as often high as low. MgO's was about 3 eV too low, and that of an oxide of Al and Ti 1.5 eV too high. So a change in the barrier for electrons between insulators was no better than predicting none.", "caveats": ["By our own rule, a cell is partly crystallised if its cations' strongest Bragg peak is over half a perfect crystal's. Glassy ones have 0.15 to 0.4 of it, and some lie between.", "The hybrid's gaps of these glasses can miss those of real films by about 2 eV either way. Silica's is 9.9 eV against a measured 8.9 (Afanas'ev and Stesmans, 2000), and MgO's barriers on GaN are 2.3 eV for holes and 0.1 for electrons, against a measured 1.2 and 2.8 (Supardan and colleagues, 2019)."], "quench_ps": 14.1, "partly_crystallised": false, "density_g_cm3": 4.925, "optical_permittivity_zz": 4.288, "gap_ev": {"r2scan": 3.557, "hse06": 4.599, "dielectric_dependent_pbe0": 5.213, "dielectric_dependent_pbe0_with_vibrations": 5.16}, "cations": {"Nb": {"anions_around": 5.625, "median_bond_angstrom": 1.963}, "Y": {"anions_around": 7.125, "median_bond_angstrom": 2.329}}, "largest_force_left_ev_angstrom": 0.018, "structure_from_learned_potential": {"lattice_angstrom": [[11.039, 0.0, 0.0], [0.0, 11.039, 0.0], [0.0, 0.0, 11.039]], "sites_fractional": [["O", 0.0544, 0.2491, 0.3726], ["Nb", 0.3335, 0.9905, 0.0134], ["O", 0.825, 0.0837, 0.9395], ["O", 0.2019, 0.1488, 0.7492], ["Y", 0.5935, 0.0659, 0.5435], ["O", 0.0153, 0.5391, 0.411], ["O", 0.7861, 0.3585, 0.7884], ["Y", 0.1717, 0.24, 0.9313], ["O", 0.4846, 0.6672, 0.3809], ["O", 0.0295, 0.1502, 0.1011], ["O", 0.3931, 0.0518, 0.6325], ["O", 0.9741, 0.2608, 0.8632], ["O", 0.9572, 0.3426, 0.5862], ["O", 0.7578, 0.6542, 0.9862], ["Nb", 0.9058, 0.1983, 0.4742], ["Nb", 0.7243, 0.7142, 0.144], ["O", 0.9081, 0.6531, 0.1902], ["O", 0.6277, 0.2119, 0.9505], ["Y", 0.6745, 0.3728, 0.6156], ["O", 0.5454, 0.8658, 0.526], ["O", 0.0534, 0.4069, 0.1673], ["O", 0.9445, 0.0951, 0.5931], ["Y", 0.448, 0.8783, 0.7106], ["Y", 0.4055, 0.6786, 0.0235], ["Nb", 0.0603, 0.7095, 0.1314], ["O", 0.0728, 0.8719, 0.1797], ["O", 0.6751, 0.57, 0.2127], ["O", 0.9067, 0.0718, 0.3321], ["O", 0.3743, 0.2749, 0.8437], ["O", 0.3133, 0.5296, 0.4582], ["O", 0.697, 0.6479, 0.7257], ["O", 0.0114, 0.7591, 0.9658], ["Y", 0.8466, 0.9434, 0.6818], ["Nb", 0.41, 0.1386, 0.2442], ["O", 0.767, 0.9531, 0.4887], ["Y", 0.1353, 0.6431, 0.8317], ["O", 0.7943, 0.8558, 0.865], ["O", 0.07, 0.5535, 0.641], ["Y", 0.1554, 0.9301, 0.3702], ["Y", 0.4646, 0.3326, 0.0114], ["O", 0.5327, 0.2423, 0.634], ["O", 0.2653, 0.3812, 0.2974], ["O", 0.8391, 0.3139, 0.0795], ["O", 0.5201, 0.0683, 0.3583], ["Y", 0.9792, 0.9636, 0.0065], ["O", 0.4871, 0.2934, 0.22], ["O", 0.9684, 0.8251, 0.4069], ["O", 0.2659, 0.0937, 0.3111], ["Y", 0.6466, 0.9914, 0.9236], ["Nb", 0.9794, 0.399, 0.7552], ["Y", 0.4804, 0.4694, 0.3325], ["O", 0.9376, 0.5507, 0.8357], ["O", 0.3989, 0.5349, 0.1593], ["Y", 0.1529, 0.4005, 0.4707], ["O", 0.4062, 0.701, 0.6251], ["Nb", 0.7953, 0.2524, 0.9336], ["Y", 0.6332, 0.679, 0.519], ["O", 0.5287, 0.5028, 0.6455], ["Nb", 0.9978, 0.6619, 0.5279], ["O", 0.9292, 0.7509, 0.6867], ["Nb", 0.8399, 0.9084, 0.3411], ["Nb", 0.8216, 0.6901, 0.8288], ["O", 0.8139, 0.8879, 0.1559], ["O", 0.3047, 0.8357, 0.0683], ["Y", 0.5112, 0.8653, 0.308], ["Nb", 0.9751, 0.2676, 0.2094], ["O", 0.4457, 0.9897, 0.8896], ["Nb", 0.329, 0.6936, 0.4747], ["Nb", 0.4898, 0.5883, 0.7851], ["Nb", 0.1559, 0.9854, 0.7248], ["O", 0.2874, 0.3073, 0.5757], ["O", 0.5342, 0.5006, 0.9221], ["O", 0.329, 0.5949, 0.8364], ["O", 0.8278, 0.6392, 0.4961], ["Nb", 0.3685, 0.216, 0.6842], ["O", 0.568, 0.777, 0.1157], ["O", 0.3247, 0.8363, 0.3648], ["Y", 0.8255, 0.5106, 0.3334], ["O", 0.179, 0.6115, 0.026], ["O", 0.1347, 0.4104, 0.8098], ["O", 0.2451, 0.8469, 0.7709], ["O", 0.6509, 0.9949, 0.7296], ["Nb", 0.2281, 0.4791, 0.167], ["O", 0.1674, 0.6314, 0.2454], ["O", 0.177, 0.0252, 0.9536], ["O", 0.6539, 0.4751, 0.4419], ["O", 0.7037, 0.7875, 0.3283], ["O", 0.8442, 0.3153, 0.3184], ["O", 0.0063, 0.9688, 0.799], ["O", 0.7407, 0.2127, 0.5127], ["O", 0.16, 0.7358, 0.5006], ["O", 0.5149, 0.7484, 0.8529], ["O", 0.4646, 0.998, 0.1492], ["O", 0.2659, 0.3816, 0.0335], ["O", 0.3375, 0.1621, 0.0716], ["O", 0.1439, 0.9712, 0.562]]}, "structure_after_r2scan": {"lattice_angstrom": [[10.948, -0.398, 0.134], [-0.398, 11.024, -0.017], [0.134, -0.017, 11.003]], "sites_fractional": [["O", 0.0517, 0.2503, 0.3689], ["Nb", 0.3405, 0.0041, 0.012], ["O", 0.7952, 0.0704, 0.9363], ["O", 0.1801, 0.1713, 0.7384], ["Y", 0.603, 0.0535, 0.5404], ["O", 0.016, 0.5391, 0.4142], ["O", 0.7852, 0.3494, 0.784], ["Y", 0.1616, 0.2437, 0.929], ["O", 0.496, 0.6779, 0.3719], ["O", 0.0261, 0.1484, 0.0984], ["O", 0.352, 0.0478, 0.67], ["O", 0.9661, 0.2602, 0.8664], ["O", 0.974, 0.3397, 0.5894], ["O", 0.7604, 0.6316, 0.9847], ["Nb", 0.9044, 0.2072, 0.4781], ["Nb", 0.736, 0.7016, 0.1398], ["O", 0.9083, 0.651, 0.1907], ["O", 0.6155, 0.2475, 0.9567], ["Y", 0.656, 0.3716, 0.6262], ["O", 0.486, 0.8753, 0.5099], ["O", 0.0461, 0.4082, 0.168], ["O", 0.9246, 0.0898, 0.5851], ["Y", 0.437, 0.8729, 0.7189], ["Y", 0.4051, 0.682, 0.0147], ["Nb", 0.0678, 0.7182, 0.13], ["O", 0.0891, 0.8804, 0.1784], ["O", 0.6704, 0.5645, 0.2182], ["O", 0.8823, 0.0727, 0.3347], ["O", 0.3635, 0.2712, 0.855], ["O", 0.3165, 0.5525, 0.4696], ["O", 0.6821, 0.6125, 0.7197], ["O", 0.0211, 0.7636, 0.9675], ["Y", 0.8445, 0.9359, 0.6892], ["Nb", 0.4472, 0.1406, 0.2438], ["O", 0.7578, 0.9085, 0.4975], ["Y", 0.1349, 0.6547, 0.8292], ["O", 0.797, 0.8344, 0.8678], ["O", 0.0719, 0.5652, 0.6396], ["Y", 0.1749, 0.9257, 0.3682], ["Y", 0.4575, 0.3499, 0.0214], ["O", 0.5268, 0.2115, 0.629], ["O", 0.2611, 0.3991, 0.3042], ["O", 0.8334, 0.2931, 0.0861], ["O", 0.5627, 0.0654, 0.3434], ["Y", 0.9774, 0.9635, 0.0001], ["O", 0.4982, 0.3078, 0.2306], ["O", 0.9795, 0.8303, 0.4014], ["O", 0.3078, 0.0877, 0.326], ["Y", 0.6314, 0.9298, 0.9356], ["Nb", 0.9765, 0.3963, 0.7593], ["Y", 0.4706, 0.4797, 0.3395], ["O", 0.9335, 0.5511, 0.8338], ["O", 0.3973, 0.5444, 0.1609], ["Y", 0.1585, 0.4086, 0.4812], ["O", 0.4591, 0.6854, 0.6228], ["Nb", 0.7803, 0.2403, 0.9357], ["Y", 0.646, 0.7043, 0.5089], ["O", 0.481, 0.4339, 0.6957], ["Nb", 0.0069, 0.667, 0.5233], ["O", 0.9205, 0.7441, 0.6849], ["Nb", 0.8474, 0.904, 0.3397], ["Nb", 0.8126, 0.6703, 0.8202], ["O", 0.8337, 0.8779, 0.1547], ["O", 0.3184, 0.8471, 0.0684], ["Y", 0.5213, 0.8694, 0.2789], ["Nb", 0.9659, 0.2633, 0.2078], ["O", 0.4513, 0.9962, 0.8862], ["Nb", 0.3534, 0.7187, 0.4734], ["Nb", 0.4859, 0.5813, 0.7747], ["Nb", 0.165, 0.9961, 0.7143], ["O", 0.2961, 0.3088, 0.5655], ["O", 0.5165, 0.5252, 0.9324], ["O", 0.329, 0.617, 0.8249], ["O", 0.8344, 0.6444, 0.4884], ["Nb", 0.362, 0.2274, 0.6897], ["O", 0.5896, 0.7809, 0.0977], ["O", 0.3322, 0.8232, 0.3331], ["Y", 0.8202, 0.5073, 0.3385], ["O", 0.1852, 0.6198, 0.0259], ["O", 0.1313, 0.4232, 0.8149], ["O", 0.2307, 0.8408, 0.7588], ["O", 0.6423, 0.963, 0.7196], ["Nb", 0.223, 0.488, 0.1699], ["O", 0.1617, 0.6374, 0.2447], ["O", 0.1875, 0.0332, 0.9461], ["O", 0.6384, 0.4884, 0.4625], ["O", 0.7033, 0.7853, 0.3172], ["O", 0.8414, 0.3143, 0.3264], ["O", 0.0096, 0.9764, 0.7977], ["O", 0.739, 0.2217, 0.5231], ["O", 0.1787, 0.7504, 0.4998], ["O", 0.5251, 0.7623, 0.8576], ["O", 0.4966, 0.0092, 0.1302], ["O", 0.2569, 0.3836, 0.04], ["O", 0.3528, 0.1654, 0.0881], ["O", 0.1297, 0.9787, 0.5567]]}, "run_times": ["r²SCAN and HSE06 on the channel's crystal in our DFT code (4 atoms): 11 s on 16 vCPUs (Intel Xeon).", "melt and quench of the insulator on the channel with PET-MAD, 10 runs (279 atoms): 805 to 2,415 s each on 16 vCPUs (AMD EPYC, Intel Xeon).", "r²SCAN relaxation of the stack in our DFT code, 10 runs (369 atoms): 397 to 847 s each on 16 vCPUs (AMD EPYC, Intel Xeon).", "melt, quench and vibrations of the glass with PET-MAD, on its energy's gradient, 6 runs (96 atoms): 2,580 to 2,830 s each on 4 vCPUs (AMD EPYC).", "r²SCAN relaxation of the glass in our DFT code, 6 runs (96 atoms): 175 to 1,044 s each on 16 vCPUs (AMD EPYC, Intel Xeon).", "levels of the glass in our DFT code, once with HSE06 and twice with dielectric-dependent PBE0, 6 runs (96 atoms): 197 to 313 s each on 16 vCPUs (AMD EPYC)."]}